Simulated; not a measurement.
{"material": "amorphous SiO₂/largely crystalline HfO₂ with an oxide layer of 50% Tm and 50% Zr", "family": "dipole layers between amorphous silica and largely crystalline hafnia", "design": {"dopant": "Tm", "codopant": "Zr", "share": 50}, "added_cations_1e14_per_cm2": {"Tm": 3.63, "Zr": 3.63}, "method": "Learned potentials made this structure. NEP89 quenched the two films, and PET-MAD relaxed them, and then, with every mass set to 25 u, melted the middle of the stack at 5000 K, held it at 3200 K for 4.5 ps, cooled it to 1400 K in 9 ps and then to 100 K, and relaxed it. r²SCAN in our DFT code at 500 eV (PAW, Γ point, dipole correction) then relaxed it for up to 12 steps, towards 0.12 eV/Å. Atoms tagged 0 stayed where the potentials put them, and those tagged 2 moved as one body. The undoped stacks' and crystalline oxides' values were calculated beforehand in our DFT code, with the same PAW files. A threshold shift is the vacuum step of a blank, which is the same stack with a layer of HfO₂, less this stack's. The learned potential is poor for open 4f shells, so it melted Lu in place of Tm, and only the DFT relaxation tells the two apart. There Tm is trivalent, with its 4f electrons held in the core, so their levels are left out of the gap.", "check_against_measurements": "This method missed its check: for six elements, differences between mean shifts were 0.32 V off, where 0.25 was allowed and predicting no change gives 0.44. That supports a large change's direction, and not its size. The other quantities are unchecked. No measured shift was compared for Tm. No measured shift was compared for Zr.", "limits": "There is no silicon channel, gate metal or fixed charge, and the layer was put at the interface by hand. The potentials have no explicit long-range electrostatics. PET-MAD's energies favour large dipoles more than r²SCAN's do, so it probably exaggerates differences between layers. The slab's free faces can set its gap. The melt's height is fixed by an assumed volume for each oxide, which the added thickness mostly repeats.", "note": "This is one small glass. Its step scatters from glass to glass by 0.6 to 1.2 V, depending on the layer, so only the mean of many is a prediction. A state's shares are as our DFT code divides it among the atoms, and another division would give other shares.", "caution": "Some of these results are doubtful; see the notes after them.", "zero_of_the_shifts": "The blank only adds HfO₂ to HfO₂, which should shift nothing, yet its vacuum step lies 0.26 ± 0.05 V from that of the stack with no layer, for an unknown cause. So the zero of these shifts is unsure by about that much, and those from the blank were mostly more negative than the measured ones. This layer's mean shift is negative from the blank and positive from the stack with no layer, so the calculation doesn't show which way it moves a threshold.", "threshold_shift_of_all_cells_V": {"mean": -0.135, "standard_error": 0.071, "cells": 128, "mean_from_the_stack_with_no_layer": 0.13}, "r2SCAN": {"vacuum_step_hafnia_less_silica_eV": -1.641, "slab_gap_eV": 4.225, "highest_filled_state_shares": {"O": 0.95, "Si": 0.0, "Hf": 0.02, "Tm": 0.01, "Zr": 0.01}, "lowest_empty_state_shares": {"O": 0.38, "Si": 0.0, "Hf": 0.62, "Tm": 0.0, "Zr": 0.0}, "threshold_shift_V": -0.136, "largest_force_left_eV_per_angstrom": 0.089, "dopants": {"Tm": {"effective_coordination_number": 5.47, "oxygen_bond_angstrom": 2.245, "share_of_its_oxygens_on_Si": 0.58, "share_of_its_oxygens_on_Hf": 0.53}, "Zr": {"effective_coordination_number": 5.37, "oxygen_bond_angstrom": 2.079, "share_of_its_oxygens_on_Si": 0.62, "share_of_its_oxygens_on_Hf": 0.38}}, "Si_O_Si_bridges": 35, "oxygens_on_one_Si": 26, "O_O_bonds": 0}, "structure_from_the_learned_potentials": {"cell_angstrom": [10.5, 10.5, 30.0], "elements": "O O Si O Si Si Si O O O O Si O O O O O O O Si O Si O Si O Si Si O O Si O Si O O O O O Si O O Si O Si Si O O Si O O O O Si Si O O O Si O Si O O O O O O O O Si O Si Si O O O O O Hf O O Hf Hf Hf O O Hf O O O O O Hf O O Hf Hf Hf Hf O O O O O Hf O Hf O O O Hf O O O O O O O Hf Hf Hf Hf Hf O Hf Hf O O O O O O Hf O O Hf O O O Hf O O Hf O O O Tm O O O O O Tm Zr O O Tm O Zr O O Tm O Zr O O O Zr", "tags": "1010111001001001011010101001001001000011101110100000010011100111011000101121211111112112222112121211112112212112222211111121211111112111122111111111111111111111111111", "positions_angstrom": [[3.412, 1.479, 10.33], [4.858, 1.587, 7.891], [4.992, 6.872, 9.756], [4.294, 5.002, 6.97], [0.041, 3.04, 17.115], [3.584, 2.239, 11.754], [5.081, 5.182, 14.785], [9.667, 4.363, 6.374], [8.791, 8.791, 8.517], [9.206, 0.742, 12.56], [9.619, 6.216, 8.037], [8.195, 3.984, 6.995], [4.228, 6.0, 10.88], [8.882, 0.385, 5.423], [7.023, 5.058, 6.639], [7.69, 2.219, 10.892], [2.601, 3.229, 6.158], [5.168, 2.178, 12.122], [7.12, 10.257, 11.052], [2.325, 1.642, 6.259], [1.938, 6.168, 18.151], [7.65, 1.052, 6.268], [6.178, 9.865, 15.345], [9.894, 7.629, 8.774], [9.849, 5.997, 19.662], [5.708, 5.776, 7.226], [1.197, 8.036, 6.498], [10.369, 5.547, 12.556], [0.794, 8.129, 8.095], [0.125, 5.529, 6.944], [5.833, 8.053, 10.438], [8.999, 10.402, 8.523], [2.305, 1.253, 7.862], [2.837, 6.054, 13.25], [0.942, 1.291, 5.516], [7.701, 0.554, 7.82], [5.988, 5.991, 8.814], [3.509, 1.893, 8.769], [7.707, 8.051, 12.36], [8.73, 3.534, 13.216], [3.698, 5.263, 12.193], [0.524, 9.231, 5.645], [6.513, 8.885, 11.624], [4.449, 1.724, 17.049], [1.341, 3.497, 17.983], [8.339, 3.732, 8.592], [9.638, 4.499, 20.264], [3.242, 3.494, 8.778], [4.696, 9.592, 7.335], [5.389, 7.23, 6.565], [7.774, 2.646, 6.216], [4.857, 0.524, 6.633], [4.173, 8.086, 7.242], [9.787, 3.735, 10.772], [3.883, 7.493, 8.736], [3.593, 0.827, 5.65], [8.247, 3.657, 10.22], [5.494, 9.187, 12.846], [10.078, 4.01, 12.354], [1.544, 5.079, 7.604], [6.196, 0.616, 5.735], [8.788, 7.087, 14.547], [5.396, 6.708, 14.948], [9.965, 7.488, 10.394], [0.556, 6.672, 5.877], [9.371, 0.463, 9.972], [3.055, 3.796, 11.828], [10.387, 0.167, 6.003], [2.803, 8.039, 6.382], [2.924, 4.26, 7.373], [8.379, 0.759, 11.198], [10.269, 0.291, 7.613], [5.095, 2.841, 21.372], [8.662, 1.128, 21.73], [6.163, 4.542, 22.754], [5.173, 9.865, 21.082], [1.888, 6.288, 23.73], [9.98, 1.638, 17.746], [9.983, 9.896, 19.344], [1.502, 6.248, 20.031], [7.339, 3.997, 16.784], [7.391, 0.761, 16.016], [4.539, 0.221, 17.731], [7.617, 9.522, 20.211], [9.573, 1.039, 23.508], [9.1, 7.932, 17.768], [0.428, 8.127, 15.994], [6.161, 1.041, 22.761], [8.359, 2.789, 23.855], [3.218, 8.04, 23.692], [7.051, 6.294, 22.135], [0.616, 8.036, 20.425], [3.686, 2.746, 18.033], [1.888, 9.785, 23.734], [4.08, 8.052, 21.752], [7.052, 2.79, 22.136], [2.098, 2.687, 19.772], [8.357, 6.283, 23.851], [8.586, 7.921, 21.82], [0.886, 5.692, 15.378], [1.841, 9.704, 18.082], [3.832, 1.668, 15.536], [9.575, 4.54, 23.495], [7.779, 0.24, 17.935], [6.136, 10.468, 19.132], [3.214, 1.037, 23.681], [0.137, 2.781, 22.792], [5.742, 8.596, 18.338], [7.052, 9.791, 22.139], [8.627, 4.568, 21.636], [8.932, 3.318, 19.468], [8.357, 9.785, 23.861], [0.136, 6.287, 22.795], [0.135, 9.785, 22.804], [6.161, 8.041, 22.762], [0.848, 4.534, 24.568], [4.139, 4.566, 21.846], [4.131, 1.089, 21.866], [9.118, 8.019, 19.792], [6.351, 6.623, 18.291], [3.483, 4.874, 17.824], [5.018, 4.772, 13.132], [9.574, 8.04, 23.504], [1.52, 9.921, 20.036], [3.216, 4.541, 23.68], [3.165, 8.205, 19.87], [3.16, 0.957, 20.053], [2.656, 9.778, 21.894], [7.339, 6.624, 20.028], [6.051, 2.16, 16.912], [3.64, 8.638, 17.757], [5.076, 6.303, 21.312], [0.848, 1.04, 24.577], [8.992, 1.228, 19.582], [4.368, 6.664, 17.794], [7.603, 6.035, 16.828], [9.505, 4.346, 16.98], [1.887, 2.786, 23.728], [0.847, 8.034, 24.576], [0.626, 1.388, 20.192], [9.7, 6.522, 16.231], [3.221, 4.607, 19.887], [0.625, 2.512, 15.628], [2.674, 2.807, 21.85], [2.337, 3.113, 14.521], [0.726, 4.276, 20.588], [6.429, 4.248, 14.971], [6.838, 1.59, 13.958], [9.21, 0.123, 15.36], [5.79, 4.643, 18.021], [4.961, 0.544, 13.854], [1.848, 7.32, 14.722], [6.921, 1.617, 20.047], [7.239, 4.548, 11.128], [10.277, 9.76, 17.143], [8.368, 2.55, 15.734], [6.702, 3.347, 12.8], [0.612, 2.999, 13.098], [0.784, 8.209, 13.243], [6.839, 8.062, 14.414], [3.176, 8.352, 15.871], [9.753, 7.396, 12.419], [2.976, 1.508, 13.064], [3.79, 4.591, 15.619], [2.622, 6.332, 21.841], [9.583, 1.841, 14.225]]}, "structure_after_r2SCAN": {"cell_angstrom": [10.5, 10.5, 30.0], "elements": "O O Si O Si Si Si O O O O Si O O O O O O O Si O Si O Si O Si Si O O Si O Si O O O O O Si O O Si O Si Si O O Si O O O O Si Si O O O Si O Si O O O O O O O O Si O Si Si O O O O O Hf O O Hf Hf Hf O O Hf O O O O O Hf O O Hf Hf Hf Hf O O O O O Hf O Hf O O O Hf O O O O O O O Hf Hf Hf Hf Hf O Hf Hf O O O O O O Hf O O Hf O O O Hf O O Hf O O O Tm O O O O O Tm Zr O O Tm O Zr O O Tm O Zr O O O Zr", "tags": "1010111001001001011010101001001001000011101110100000010011100111011000101121211111112112222112121211112112212112222211111121211111112111122111111111111111111111111111", "positions_angstrom": [[3.466, 1.397, 10.298], [4.858, 1.587, 7.891], [5.039, 6.931, 9.742], [4.294, 5.002, 6.97], [0.358, 3.147, 16.985], [3.725, 2.194, 11.682], [5.316, 5.203, 14.624], [9.667, 4.363, 6.374], [8.791, 8.791, 8.517], [9.357, 0.754, 12.524], [9.619, 6.216, 8.037], [8.195, 3.984, 6.995], [4.294, 6.14, 10.938], [8.882, 0.385, 5.423], [7.023, 5.058, 6.639], [7.839, 2.246, 10.889], [2.601, 3.229, 6.158], [5.312, 2.107, 12.016], [7.218, 10.306, 11.033], [2.325, 1.642, 6.259], [2.363, 6.331, 17.987], [7.65, 1.052, 6.268], [6.407, 9.899, 15.29], [9.894, 7.629, 8.774], [10.242, 6.105, 19.449], [5.708, 5.776, 7.226], [1.197, 8.036, 6.498], [10.472, 5.619, 12.488], [0.794, 8.129, 8.095], [0.125, 5.529, 6.944], [5.93, 8.111, 10.366], [8.999, 10.402, 8.523], [2.305, 1.253, 7.862], [2.877, 5.699, 13.272], [0.942, 1.291, 5.516], [7.701, 0.554, 7.82], [5.988, 5.991, 8.814], [3.509, 1.893, 8.769], [7.87, 8.098, 12.28], [8.909, 3.529, 13.106], [3.817, 5.179, 12.103], [0.524, 9.231, 5.645], [6.638, 8.904, 11.571], [4.748, 1.85, 16.921], [1.641, 3.628, 17.852], [8.339, 3.732, 8.592], [10.028, 4.618, 20.084], [3.242, 3.494, 8.778], [4.696, 9.592, 7.335], [5.389, 7.23, 6.565], [7.774, 2.646, 6.216], [4.857, 0.524, 6.633], [4.173, 8.086, 7.242], [9.888, 3.835, 10.663], [3.883, 7.493, 8.736], [3.593, 0.827, 5.65], [8.328, 3.698, 10.2], [5.645, 9.186, 12.813], [10.214, 4.087, 12.235], [1.544, 5.079, 7.604], [6.196, 0.616, 5.735], [9.095, 7.226, 14.417], [5.555, 6.744, 14.613], [10.041, 7.512, 10.375], [0.556, 6.672, 5.877], [9.458, 0.456, 9.948], [3.25, 3.757, 11.573], [10.387, 0.167, 6.003], [2.803, 8.039, 6.382], [2.924, 4.26, 7.373], [8.498, 0.774, 11.186], [10.269, 0.291, 7.613], [5.481, 2.982, 21.196], [9.055, 1.244, 21.554], [6.552, 4.678, 22.571], [5.558, 9.998, 20.914], [2.277, 6.424, 23.548], [10.328, 1.72, 17.574], [10.358, 9.996, 19.17], [1.892, 6.363, 19.865], [7.632, 4.071, 16.623], [7.648, 0.826, 15.844], [4.859, 0.336, 17.589], [8.002, 9.657, 20.036], [9.962, 1.175, 23.326], [9.353, 8.027, 17.615], [0.741, 8.17, 15.875], [6.55, 1.177, 22.578], [8.748, 2.925, 23.672], [3.607, 8.176, 23.509], [7.44, 6.43, 21.953], [1.004, 8.148, 20.255], [4.024, 2.881, 17.93], [2.278, 9.921, 23.551], [4.472, 8.192, 21.577], [7.441, 2.926, 21.953], [2.467, 2.806, 19.608], [8.746, 6.42, 23.668], [8.97, 8.055, 21.642], [1.141, 5.712, 15.299], [2.192, 9.794, 17.896], [4.103, 1.813, 15.439], [9.964, 4.676, 23.313], [8.124, 0.36, 17.768], [6.487, 10.59, 18.962], [3.603, 1.173, 23.499], [0.526, 2.917, 22.61], [6.119, 8.722, 18.193], [7.441, 9.927, 21.956], [9.023, 4.717, 21.452], [9.32, 3.412, 19.33], [8.746, 9.921, 23.679], [0.525, 6.423, 22.612], [0.524, 9.921, 22.621], [6.55, 8.177, 22.58], [1.238, 4.67, 24.386], [4.529, 4.706, 21.673], [4.518, 1.23, 21.691], [9.502, 8.134, 19.632], [6.754, 6.768, 18.116], [3.903, 5.021, 17.698], [5.125, 4.655, 13.036], [9.963, 8.176, 23.322], [1.91, 10.036, 19.851], [3.605, 4.677, 23.498], [3.569, 8.349, 19.682], [3.544, 1.078, 19.886], [3.041, 9.901, 21.716], [7.734, 6.747, 19.859], [6.36, 2.268, 16.798], [4.002, 8.753, 17.57], [5.467, 6.441, 21.121], [1.237, 1.176, 24.395], [9.352, 1.324, 19.41], [4.798, 6.801, 17.545], [7.868, 6.14, 16.559], [9.764, 4.414, 16.854], [2.276, 2.922, 23.546], [1.236, 8.17, 24.393], [1.007, 1.491, 20.004], [9.98, 6.595, 16.1], [3.587, 4.757, 19.74], [0.901, 2.665, 15.48], [3.062, 2.939, 21.674], [2.524, 3.43, 14.342], [1.108, 4.404, 20.443], [6.679, 4.312, 14.819], [6.942, 1.607, 13.907], [9.481, 0.196, 15.226], [6.177, 4.773, 17.93], [5.066, 0.553, 13.812], [2.142, 7.341, 14.632], [7.294, 1.73, 19.899], [7.316, 4.568, 11.11], [10.586, 9.865, 16.977], [8.639, 2.617, 15.555], [6.843, 3.304, 12.731], [0.814, 3.118, 12.931], [1.146, 8.18, 13.118], [7.068, 8.106, 14.346], [3.486, 8.463, 15.687], [9.967, 7.49, 12.391], [3.107, 1.595, 13.042], [4.089, 4.682, 15.568], [3.014, 6.477, 21.667], [9.893, 1.925, 14.111]]}, "notes_on_the_results": {"known_limit": "Where our DFT code holds a lanthanide's 4f shell in the core, it uses pslibrary's PAW files with an added f projector. That projector was set by agreement with VASP, so a repeat in VASP isn't wholly independent. "}, "run_times": ["melt and quench of 2 cells with the learned potential PET-MAD, 64 runs (166 atoms): 2,627 to 6,850 s each on 4 vCPUs (AMD EPYC, Intel Xeon).", "r²SCAN relaxation in our DFT code, 128 runs (166 atoms): 137 to 1,995 s each on 16 vCPUs (AMD EPYC, Intel Xeon).", "HSE06 single point in our DFT code, 4 runs (166 atoms): 693 to 1,357 s each on 16 vCPUs (AMD EPYC, Intel Xeon)."]}